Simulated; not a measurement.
{"formula": "CoRuSe4", "space_group": "P2_1/c", "property": "relaxed structure and formation energy", "method": {"name": "r²SCAN", "program": "dft", "known_error": "On magnetic metals in our tests, it missed measured formation enthalpies by 0.08 eV per atom and volumes by 2% on average. Its competing phases and elements may have used any of our builds. Put on one zero, their energies agreed within 0.13 meV per atom in nine of ten, but about one magnetic run in fifty ended in another state."}, "notes": ["A learned potential took the relaxation's first steps, and DFT finished it. No distortion of lower symmetry was looked for, except any that an order of spins or orbitals brings, so the crystal may be unstable against one.", "The hull is built from a list of measured and predicted phases of these elements, in the same method. Most of those were relaxed by a learned potential and then loosely by DFT, which in a few left the potential's cell as it was.", "In our tests the cohesive energies of 22 transition metals missed by 0.4 eV per atom on average, and a compound carries its elements' errors in proportion.", "The states at the Fermi level are averaged over about 0.1 eV.", "A label such as Se1 counts that element's sites, in the structure's order.", "Our list of phases has no other structure of this formula, so none was compared.", "Without a U, r²SCAN can turn an insulating sulfide or selenide with moments into a metal, as r²SCAN did GaV₄S₈ in our tests, though most such metals had no gap in HSE06 either.", "r²SCAN can give a metal moments that are too large, or that the real one lacks, and can choose the wrong order."], "structure": {"cell": {"a": 5.91, "b": 5.949, "c": 5.965, "beta": 90.54}, "sites": [["Co", "2a", 0, 0, 0], ["Ru", "2d", 0.5, 0, 0.5], ["Se", "4e", 0.1171, 0.1204, 0.617], ["Se", "4e", 0.3786, 0.6184, 0.6184]], "relaxed_in": "r²SCAN", "before_relaxation": {"source": "a calculated one, made by putting other elements into a structure from the Materials Project or the Crystallography Open Database and relaxing it with the learned potential PET-OMat", "space_group": "P2_1/c", "cell": {"a": 5.912, "b": 5.944, "c": 5.949, "beta": 90.36}, "sites": [["Co", "2a", 0, 0, 0], ["Ru", "2d", 0.5, 0, 0.5], ["Se", "4e", 0.1188, 0.1247, 0.6242], ["Se", "4e", 0.374, 0.6202, 0.6198]]}}, "values": {"formation_energy_eV_per_atom": -0.408, "energy_above_hull_meV_per_atom": 22, "cohesive_energy_eV_per_atom": 3.93, "band_gap_eV": 0.0, "states_at_fermi_level_per_eV_per_atom": 0.25, "unenhanced_sommerfeld_coefficient_mJ_per_K2_per_mol_of_atoms": 0.6, "density_g_per_cm3": 7.54, "volume_Å3_per_atom": 17.48, "magnetic_order": "ferromagnetic", "kind_of_order_is_decided_in_this_method": true, "net_moment_μB_per_formula_unit": 1.0, "dimensions_of_bonding": 3, "is_polar": false, "nearest_neighbours_Å": {"Se–Se": 2.42, "Co–Se": 2.44, "Ru–Se": 2.48}, "neighbours": {"Co": "6 Se (2 at 2.44, 2 at 2.46 and 2 at 2.50 Å) [CoSe₆ octahedron, angles 85 to 95°]", "Ru": "6 Se (4 at 2.48 and 2 at 2.49 Å) [RuSe₆ octahedron, angles 85 to 95°]", "Se1": "1 Se at 2.42 Å, 2 Co at 2.46 and 2.50 Å and 1 Ru at 2.48 Å", "Se2": "1 Co at 2.44 Å, 1 Se at 2.47 Å and 2 Ru at 2.48 and 2.49 Å"}, "lowest_mixture_of_other_formulas": [{"formula": "CoSe2", "space_group": "Pnnm", "share_of_atoms": 0.5, "formation_energy_eV_per_atom": -0.335, "structure_is_from": "the Materials Project"}, {"formula": "RuSe2", "space_group": "Pa-3", "share_of_atoms": 0.5, "formation_energy_eV_per_atom": -0.524, "structure_is_from": "the Materials Project"}], "energy_above_that_mixture_meV_per_atom": 22}, "notes_on_the_results": {"notes": ["Through its 6 Se, Co shares corners with 4 Co (Co–Se–Co 116°) and 8 Ru. Through its 6 Se, Ru shares corners with 8 Co and 4 Ru (Ru–Se–Ru 116°).", "The formation energy is relative to ferromagnetic fcc Co (lower in r²SCAN than its usual form), hcp Ru and trigonal Se.", "It has no gap, as the valence and conduction bands overlap, by at least 0.28 eV."]}, "run_times": {"relaxation_and_ground_state": ["r²SCAN single point, 2 runs (12 atoms): 25 s (224 k-points, light settings) and 27 s (48 k-points, spin-polarised) on 4 vCPUs (AMD EPYC).", "r²SCAN single point, 23 runs (spin-polarised): from 16 s (12 atoms, 224 k-points, light settings) to 1.8 min (48 atoms, 56 k-points, light settings) on 16 vCPUs (AMD EPYC), summing to 16 min.", "r²SCAN relaxation, 2 runs (spin-polarised): 30 s (12 atoms, 200 k-points, 6 steps) and 96 s (24 atoms, 216 k-points, 5 steps) on 16 vCPUs (AMD EPYC).", "r²SCAN single point with band energies, 4 runs (12 atoms, 432 k-points, spin-polarised): from 31 s (bands at 17 k-points) to 57 s (bands at 311 k-points) on 16 vCPUs (AMD EPYC), summing to 2.8 min.", "Together these used 5.6 vCPU-hours."]}}